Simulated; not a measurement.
{"formula": "ScPd2Au6", "space_group": "C2/m", "property": "relaxed structure and formation energy", "method": {"name": "r²SCAN", "program": "dft", "known_error": "On alloys and other crystals with few anions or none in our tests, it missed measured formation enthalpies by 0.05 eV per atom and volumes by 1.5% on average. Its competing phases and elements may have used any of our builds. Put on one zero, their energies agreed within 0.13 meV per atom in nine of ten, but about one magnetic run in fifty ended in another state."}, "notes": ["A learned potential took the relaxation's first steps, and DFT finished it. No distortion of lower symmetry was looked for, except any that an order of spins or orbitals brings, so the crystal may be unstable against one.", "The values with spin–orbit coupling rest on a further run, with no atom moved. All the others leave it out.", "The hull is built from a list of measured and predicted phases of these elements, in the same method. Most of those were relaxed by a learned potential and then loosely by DFT, which in a few left the potential's cell as it was.", "In our tests the cohesive energies of 22 transition metals missed by 0.4 eV per atom on average, and a compound carries its elements' errors in proportion.", "The states at the Fermi level are averaged over about 0.1 eV.", "A label such as Au1 counts that element's sites, in the structure's order.", "The formation energy is relative to hcp Sc (ferromagnetic in r²SCAN, unlike the real metal; the moments lower that metal by about 40 meV per Sc atom), fcc Pd (ferromagnetic in r²SCAN, unlike the real metal; the moments lower that metal by about 10 meV per Pd atom) and fcc Au.", "Our list of phases has no other structure of this formula, so none was compared."], "values": {"formation_energy_eV_per_atom": -0.399, "energy_above_hull_meV_per_atom": 5, "cohesive_energy_eV_per_atom": 4.04, "band_gap_eV": 0.0, "states_at_fermi_level_per_eV_per_atom": 0.29, "unenhanced_sommerfeld_coefficient_mJ_per_K2_per_mol_of_atoms": 0.69, "density_g_per_cm3": 15.58, "volume_Å3_per_atom": 17.05, "magnetic_order": "none", "formation_energy_with_spin_orbit_eV_per_atom": -0.404, "band_gap_with_spin_orbit_eV": 0.0, "states_at_fermi_level_with_spin_orbit_per_eV_per_atom": 0.31, "dimensions_of_bonding": 3, "is_polar": false, "nearest_neighbours_Å": {"Pd–Au": 2.83, "Sc–Au": 2.84, "Au–Au": 2.86}, "neighbours": {"Sc": "8 Au (4 at 2.84, 2 at 2.90 and 2 at 2.92 Å) and 4 Pd at 2.84 Å [cuboctahedron]", "Pd": "9 Au at 2.83 to 2.97 Å, 2 Sc at 2.84 Å and 1 Pd at 2.97 Å [cuboctahedron]", "Au1": "4 Pd (2 at 2.83 and 2 at 2.92 Å), 7 Au (1 at 2.87, 4 at 2.90 and 2 at 2.94 Å) and 1 Sc at 2.90 Å [cuboctahedron]", "Au2": "8 Au at 2.86 to 3.00 Å, 3 Pd (2 at 2.88 and 1 at 2.97 Å) and 1 Sc at 2.92 Å [cuboctahedron]", "Au3": "2 Sc at 2.84 Å, 2 Pd at 2.85 and 2.86 Å and 8 Au at 2.86 to 3.00 Å [cuboctahedron]"}, "shortest_distances_of_other_pairs_Å": {"Sc–Sc": 4.0}, "lowest_mixture_of_other_formulas": [{"formula": "ScPd2Au5", "space_group": "Pbam", "share_of_atoms": 0.79, "formation_energy_eV_per_atom": -0.454, "structure_is_by_analogy": true}, {"formula": "PdAu5", "space_group": "Cmmm", "share_of_atoms": 0.148, "formation_energy_eV_per_atom": -0.064, "structure_is_from": "Alexandria"}, {"formula": "ScAu4", "space_group": "I4/m", "share_of_atoms": 0.062, "formation_energy_eV_per_atom": -0.582, "structure_is_from": "the Materials Project"}], "energy_above_that_mixture_meV_per_atom": 5}, "structure": {"cell": {"a": 12.359, "b": 3.998, "c": 6.551, "beta": 108.54}, "sites": [["Sc", "2a", 0, 0, 0], ["Pd", "4i", 0.4479, 0, 0.6753], ["Au", "4i", 0.1084, 0, 0.6673], ["Au", "4i", 0.2218, 0, 0.3358], ["Au", "4i", 0.3359, 0, 0.9939]], "relaxed_in": "r²SCAN", "before_relaxation": {"source": "a calculated one from the Alexandria database", "space_group": "C2/m", "cell": {"a": 12.464, "b": 4.047, "c": 6.589, "beta": 108.57}, "sites": [["Sc", "2a", 0, 0, 0], ["Pd", "4i", 0.4479, 0, 0.6756], ["Au", "4i", 0.1084, 0, 0.6669], ["Au", "4i", 0.2219, 0, 0.3353], ["Au", "4i", 0.3359, 0, 0.9941]]}}, "notes_on_the_results": {"notes": ["The relaxed crystal is itself among the listed phases, one from Alexandria.", "No lower state came from starting with parallel spins."]}, "run_times": {"relaxation_and_ground_state": ["The learned potential PET-MAD, first guess at the structure, which DFT may not use (9 atoms): 11 s on 4 vCPUs (AMD EPYC).", "r²SCAN single point, 2 runs (9 atoms): 12 s (225 k-points, light settings) and 13 s (72 k-points, spin-polarised) on 4 vCPUs (AMD EPYC).", "r²SCAN single point, 3 runs (9 atoms): from 7 s (225 k-points, spin-polarised, light settings) to 12 s (640 k-points) on 16 vCPUs (AMD EPYC), summing to 27 s.", "r²SCAN relaxation, 2 runs (9 atoms): 14 s (270 k-points, 7 steps) and 20 s (640 k-points, 5 steps) on 16 vCPUs (AMD EPYC).", "r²SCAN single point with band energies (9 atoms, 288 k-points, bands at 424 k-points): 15 s on 16 vCPUs (AMD EPYC).", "r²SCAN single point with density of states (9 atoms, 135 k-points, 1,080-point k-mesh for the density of states): 7 s on 16 vCPUs (AMD EPYC).", "r²SCAN+SOC single point with density of states (9 atoms, 135 k-points, 1,080-point k-mesh for the density of states): 42 s on 16 vCPUs (AMD EPYC).", "Together these used 36 vCPU-minutes."]}}